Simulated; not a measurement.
{"series": "Capture at the levels of Re_In in zinc-blende InP", "what_changes": "the charge", "about": "These values are gathered from the members' own records, and the series may have further members that aren't given here. A pair of members is compared in the methods that have both. The methods disagree on it if two put it in opposite orders, each by more than any stated margin, and it's otherwise too close to tell if one is within that margin. Signs are counted likewise. A percentage is null where the mean size is within the margin. Agreement between methods doesn't show that they're right.", "quantities": [{"quantity": "the level above the valence band, in eV", "methods_and_checks": ["DFT, in supercells of 120 to 224 sites, with the screened hybrid HSE06, r²SCAN with 1/ε∞ of exact exchange (DD-r²SCAN), the middle-range hybrid HISS and plain r²SCAN. Each has its own band edges and its own curves, along the line between the two charges' minima. A small v is a vacancy. HSE06's levels passed their lab check, missing 55 measured ones, mostly in Si, Ge and GaN, by 0.13 eV on average (10% of the gap), while HISS's and r²SCAN's failed it. HSE06's differences within a host missed by 0.14 eV, nearly their own mean size, its only three in oxides were about 0.4 eV too shallow, and no gate oxide or silicon nitride was checked."], "members": [{"member": "(+2/+1)", "HSE06": 0.21, "DD-r²SCAN": 0.29, "HISS": 0.28, "r²SCAN": 0.09}, {"member": "(+1/0)", "HSE06": 0.56, "DD-r²SCAN": 0.6, "HISS": 0.69, "r²SCAN": 0.38}], "agreement": {"margin": 0.03, "all methods": {"on_each_member's_sign": {"disagree": 0}, "on_each_pair's_order": {"disagree": 0}}, "DD-r²SCAN against HSE06": {"on_each_member's_sign": {"disagree": 0}, "on_each_pair's_order": {"disagree": 0}, "mean_difference": 0.06, "mean_absolute_difference_as_percent_of_the_mean_size": 15.6, "mean_absolute_difference_in_changes_between_members_as_percent_of_their_mean_size": 11.4}, "HISS against HSE06": {"on_each_member's_sign": {"disagree": 0}, "on_each_pair's_order": {"disagree": 0}, "mean_difference": 0.1, "mean_absolute_difference_as_percent_of_the_mean_size": 26.0, "mean_absolute_difference_in_changes_between_members_as_percent_of_their_mean_size": 17.1}, "r²SCAN against HSE06": {"on_each_member's_sign": {"disagree": 0}, "on_each_pair's_order": {"disagree": 0}, "mean_difference": -0.15, "mean_absolute_difference_as_percent_of_the_mean_size": 39.0, "mean_absolute_difference_in_changes_between_members_as_percent_of_their_mean_size": 17.1}}}, {"quantity": "the mean of the two charges' relaxation energies, in eV", "methods_and_checks": ["DFT, in supercells of 120 to 224 sites, with the screened hybrid HSE06, r²SCAN with 1/ε∞ of exact exchange (DD-r²SCAN), the middle-range hybrid HISS and plain r²SCAN. Each has its own band edges and its own curves, along the line between the two charges' minima. A small v is a vacancy. These missed their lab check: 20 in HSE06, mostly in GaN, were too large by 0.17 eV on average (53% of their mean), as an offset and not a factor, though changes within a host were good to 28%."], "members": [{"member": "(+2/+1)", "HSE06": 0.11, "DD-r²SCAN": 0.11, "HISS": 0.13, "r²SCAN": 0.09}, {"member": "(+1/0)", "HSE06": 0.1, "DD-r²SCAN": 0.1, "HISS": 0.11, "r²SCAN": 0.09}], "agreement": {"margin": 0.03, "all methods": {"on_each_member's_sign": {"disagree": 0}, "on_each_pair's_order": {"agree": 0, "disagree": 0}}, "DD-r²SCAN against HSE06": {"on_each_member's_sign": {"disagree": 0}, "on_each_pair's_order": {"agree": 0, "disagree": 0}, "mean_difference": 0.0, "mean_absolute_difference_as_percent_of_the_mean_size": 0.0, "mean_absolute_difference_in_changes_between_members_as_percent_of_their_mean_size": null}, "HISS against HSE06": {"on_each_member's_sign": {"disagree": 0}, "on_each_pair's_order": {"agree": 0, "disagree": 0}, "mean_difference": 0.015, "mean_absolute_difference_as_percent_of_the_mean_size": 14.3, "mean_absolute_difference_in_changes_between_members_as_percent_of_their_mean_size": null}, "r²SCAN against HSE06": {"on_each_member's_sign": {"disagree": 0}, "on_each_pair's_order": {"agree": 0, "disagree": 0}, "mean_difference": -0.015, "mean_absolute_difference_as_percent_of_the_mean_size": 14.3, "mean_absolute_difference_in_changes_between_members_as_percent_of_their_mean_size": null}}}, {"quantity": "the classical barrier to capturing an electron, in eV, where the level is in the gap and the curves give one under 2.5", "methods_and_checks": ["DFT, in supercells of 120 to 224 sites, with the screened hybrid HSE06, r²SCAN with 1/ε∞ of exact exchange (DD-r²SCAN), the middle-range hybrid HISS and plain r²SCAN. Each has its own band edges and its own curves, along the line between the two charges' minima. A small v is a vacancy. These missed their lab check: half of 16 in HSE06 were 0.12 to 2.3 eV where the measured activation energy is under 0.09, so a high one doesn't show that the real capture is slow."], "members": [{"member": "(+2/+1)", "note": "HSE06's, DD-r²SCAN's and r²SCAN's rest on an extended curve."}, {"member": "(+1/0)"}]}, {"quantity": "the classical barrier to capturing a hole, in eV, where the level is in the gap and the curves give one under 2.5", "methods_and_checks": ["DFT, in supercells of 120 to 224 sites, with the screened hybrid HSE06, r²SCAN with 1/ε∞ of exact exchange (DD-r²SCAN), the middle-range hybrid HISS and plain r²SCAN. Each has its own band edges and its own curves, along the line between the two charges' minima. A small v is a vacancy. These missed their lab check: half of 16 in HSE06 were 0.12 to 2.3 eV where the measured activation energy is under 0.09, so a high one doesn't show that the real capture is slow."], "members": [{"member": "(+2/+1)", "HSE06": 0.03, "DD-r²SCAN": 0.09, "HISS": 0.05, "r²SCAN": 0.0}, {"member": "(+1/0)", "note": "HSE06's, DD-r²SCAN's and r²SCAN's rest on an extended curve."}]}]}